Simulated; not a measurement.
{"formula": "K4AgPu3Se8", "space_group": "R-3m", "property": "electric field gradients and quadrupole couplings", "method": {"name": "r²SCAN+rVV10", "program": "dft", "known_error": "In our tests on 74 crystals, none a known magnet or with a U, 83 quadrupole couplings lay typically 10% from the measured ones, but small ones can be far off, and in four salts with nearly degenerate d orbitals Fe's Mössbauer splittings were mostly 1.6 to 3 times too large."}, "notes": ["The gradients are for atoms at rest. Vzz is the tensor's principal value of largest size. A coupling is the size of eQVzz/h, for the isotope's tabulated quadrupole moment Q (Stone, IAEA, INDC(NDS)-0833, 2021). A site's number counts its element's sites in the structure's order.", "Spin–orbit coupling is left out, which can move the gradients at and beside Pu. In our tests it moved some heavy elements' by next to nothing, and Bi's in Bi₂Se₃ by over half.", "The gradients are those of the magnetic state, whose order, uneven filling of the orbitals or slight distortion can give a site a gradient or an asymmetry that the structure's symmetry forbids. Where it makes a site's atoms differ, the largest is given. An NQR line leaves out the hyperfine field of that order, which would split it.", "The remaining notes are on the crystal's structure and ground state.", "A partly filled 5f shell has several states in r²SCAN, and a calculation can end in one that is up to 0.1 eV per atom above the lowest, with another gap and another ranking of the magnetic orders.", "r²SCAN puts the filled 5f levels of plutonium too high and the empty ones too low, which can close a gap, and then makes its magnetic order unreliable.", "r²SCAN+rVV10 can give a metal moments that are too large, or that the real one lacks, and can choose the wrong order."], "caution": "Some of these results are doubtful; see the notes after them.", "values": {"sites": {"K1": {"Vzz_1e21_V_per_m2": -1.76, "asymmetry": 0.0, "Vzz_axis": "along c", "isotope": "39K", "quadrupole_coupling_size_MHz": 2.56, "highest_NQR_line_MHz": 1.28}, "K2": {"Vzz_1e21_V_per_m2": -1.38, "asymmetry": 0.11, "Vzz_axis": "along c", "isotope": "39K", "quadrupole_coupling_size_MHz": 2.01, "highest_NQR_line_MHz": 1.01}, "Ag": {"Vzz_1e21_V_per_m2": 1.39, "asymmetry": 0.0}, "Pu": {"Vzz_1e21_V_per_m2": null}, "Se1": {"Vzz_1e21_V_per_m2": -2.06, "asymmetry": 0.0}, "Se2": {"Vzz_1e21_V_per_m2": 4.5, "asymmetry": 0.33}}}, "structure": {"cell": {"a": 8.417, "c": 22.518}, "sites": [["K", "3a", 0, 0, 0], ["K", "9e", 0.5, 0, 0], ["Ag", "3b", 0, 0, 0.5], ["Pu", "9d", 0.5, 0, 0.5], ["Se", "6c", 0, 0, 0.2378], ["Se", "18h", 0.1638, 0.8362, 0.0986]], "relaxed_in": "r²SCAN+rVV10", "starting_structure": "a calculated one from the Alexandria database"}, "ground_state": {"method": "r²SCAN+rVV10", "program": "dft", "energy_above_hull_meV_per_atom": 45, "magnetic_order": "ferromagnetic", "kind_of_order_is_decided_in_this_method": false}, "notes_on_the_results": {"notes": ["In 10²¹ V/m², Vzz comes out as +11.6 (asymmetry 0.21) at Pu. That isn't given as a value, since the f shell may be partly filled, and this calculation can't be relied on for which of its orbitals are filled.", "At Ag, Se1 and Se2, a coarser mesh of k-points may change the gradient by up to a quarter, or by 0.04 × 10²¹ V/m² where it is small.", "The remaining notes are on the crystal's structure and ground state.", "The ground state's moments on plutonium are the spins alone, without the orbital moments that spin–orbit coupling brings. The real moments on plutonium, and their order, may be quite different, or they may vanish.", "The magnetic order is undecided, since the lowest states are too close to rank with confidence."]}, "run_times": {"this_property": ["r²SCAN+rVV10 single point with electric field gradients (16 atoms, 432 k-points, spin-polarised): 6.7 min on 32 vCPUs (Intel Xeon).", "r²SCAN+rVV10 single point with electric field gradients (16 atoms, 6×6×6 k-mesh, spin-polarised): 7.0 min on 16 vCPUs (Intel Xeon).", "Together these used 5.4 vCPU-hours."]}}